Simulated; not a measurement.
{"series": "HfO2 with n Sc on cation sites and n H on anion sites, in a cell of 32 formula units, stress-free", "what_changes": "the number n", "about": "These values are gathered from the members' own records, and the series may have further members that aren't given here. A pair of members is compared in the methods that have both. The methods disagree on it if two put it in opposite orders, each by more than any stated margin, and it's otherwise too close to tell if one is within that margin. Signs are counted likewise. A percentage is null where the mean size is within the margin. Agreement between methods doesn't show that they're right.", "quantities": [{"quantity": "the monoclinic (P2₁/c) phase's energy over the polar phase's, in meV per formula unit", "methods_and_checks": ["DFT, from structures that the learned potential PET-MAD proposed. Each semilocal functional has its own relaxations, and any other method is a single point on those of r²SCAN+rVV10. The nearest checks against measurements follow, for r²SCAN+rVV10. The tetragonal phase's energy over the monoclinic's at 0 K, against the heats of that change in hot HfO2 and ZrO2: 28% too high on 2 values (mark 30%); the change is 98% off. This missed our marks. Whether the dopants with which one lab found a high remanent polarisation (Y, La, Sr, Ba, Nd, Sm and Er) favour polar over monoclinic HfO2, at 6.25%, more than those with a low one (Al, Ga, In, Mg, Co and Ni): 42 of 42 pairs go the right way. This met our marks. The order within either group wasn't tested. Which way HfO2's phases move with more Y, Sr, Ba, Mg or Ce, against experiment: 5 of 6 go the right way. This met our marks. The wrong one is Mg's."], "members": [{"member": "n = 0 (Hf32O64)", "r²SCAN+rVV10": -44.2, "r²SCAN": -61.7, "PBEsol": -60.8, "LDA": -49.6, "RPA@r²SCAN": -45.1}, {"member": "n = 1 (Hf31ScO63H)", "r²SCAN+rVV10": -46.4, "r²SCAN": -63.8, "PBEsol": -62.5, "LDA": -51.5, "HSE06": -71.6}, {"member": "n = 2 (Hf30Sc2O62H2)", "r²SCAN+rVV10": -49.4, "r²SCAN": -66.4, "PBEsol": -64.8, "LDA": -54.2, "HSE06": -74.6}]}, {"quantity": "the tetragonal (P4₂/nmc) phase's energy over the polar phase's, in meV per formula unit", "methods_and_checks": ["DFT, from structures that the learned potential PET-MAD proposed. Each semilocal functional has its own relaxations, and any other method is a single point on those of r²SCAN+rVV10. The nearest checks against measurements follow, for r²SCAN+rVV10. The tetragonal phase's energy over the monoclinic's at 0 K, against the heats of that change in hot HfO2 and ZrO2: 28% too high on 2 values (mark 30%); the change is 98% off. This missed our marks. Whether the dopants with which one lab found a high remanent polarisation (Y, La, Sr, Ba, Nd, Sm and Er) favour polar over monoclinic HfO2, at 6.25%, more than those with a low one (Al, Ga, In, Mg, Co and Ni): 42 of 42 pairs go the right way. This met our marks. The order within either group wasn't tested. Which way HfO2's phases move with more Y, Sr, Ba, Mg or Ce, against experiment: 5 of 6 go the right way. This met our marks. The wrong one is Mg's."], "members": [{"member": "n = 0 (Hf32O64)", "r²SCAN+rVV10": 81.3, "r²SCAN": 82.7, "PBEsol": 75.3, "LDA": 68.3, "HSE06": 77.2, "RPA@r²SCAN": 74.4}, {"member": "n = 1 (Hf31ScO63H)", "r²SCAN+rVV10": 77.9, "r²SCAN": 79.6, "PBEsol": 72.3, "LDA": 65.1, "HSE06": 74.3}, {"member": "n = 2 (Hf30Sc2O62H2)", "r²SCAN+rVV10": 70.0, "r²SCAN": 70.8, "PBEsol": 64.9, "LDA": 58.1, "HSE06": 65.9}], "agreement": {"margin": 2.0, "all methods": {"on_each_member's_sign": {"agree": 3, "disagree": 0}, "on_each_pair's_order": {"agree": 3, "disagree": 0}}, "r²SCAN against r²SCAN+rVV10": {"on_each_member's_sign": {"agree": 3, "disagree": 0}, "on_each_pair's_order": {"agree": 3, "disagree": 0}, "mean_difference": 1.3, "mean_absolute_difference_as_percent_of_the_mean_size": 1.7, "mean_absolute_difference_in_changes_between_members_as_percent_of_their_mean_size": 8.0}, "PBEsol against r²SCAN+rVV10": {"on_each_member's_sign": {"agree": 3, "disagree": 0}, "on_each_pair's_order": {"agree": 3, "disagree": 0}, "mean_difference": -5.57, "mean_absolute_difference_as_percent_of_the_mean_size": 7.3, "mean_absolute_difference_in_changes_between_members_as_percent_of_their_mean_size": 8.0}, "LDA against r²SCAN+rVV10": {"on_each_member's_sign": {"agree": 3, "disagree": 0}, "on_each_pair's_order": {"agree": 3, "disagree": 0}, "mean_difference": -12.6, "mean_absolute_difference_as_percent_of_the_mean_size": 16.4, "mean_absolute_difference_in_changes_between_members_as_percent_of_their_mean_size": 9.7}, "HSE06 against r²SCAN+rVV10": {"on_each_member's_sign": {"agree": 3, "disagree": 0}, "on_each_pair's_order": {"agree": 3, "disagree": 0}, "mean_difference": -3.93, "mean_absolute_difference_as_percent_of_the_mean_size": 5.1, "mean_absolute_difference_in_changes_between_members_as_percent_of_their_mean_size": 4.4}}}, {"quantity": "the polar phase's gap, in eV", "methods_and_checks": ["DFT, from structures that the learned potential PET-MAD proposed. Each semilocal functional has its own relaxations, and any other method is a single point on those of r²SCAN+rVV10. The gap counts a defect's level. The nearest checks against measurements follow. The HSE06 gap, against a film of Hf0.5Zr0.5O2: 6% too high on 1 value (mark 10%). This met our marks."], "members": [{"member": "n = 0 (Hf32O64)", "r²SCAN+rVV10": 4.98, "r²SCAN": 4.98, "PBEsol": 4.38, "LDA": 4.37, "HSE06": 6.14, "G₀W₀@r²SCAN": 6.47}, {"member": "n = 1 (Hf31ScO63H)", "r²SCAN+rVV10": 4.79, "r²SCAN": 4.8, "PBEsol": 4.24, "LDA": 4.24, "HSE06": 5.97}, {"member": "n = 2 (Hf30Sc2O62H2)", "r²SCAN+rVV10": 4.78, "r²SCAN": 4.79, "PBEsol": 4.23, "LDA": 4.22, "HSE06": 5.93}], "agreement": {"margin": 0.03, "all methods": {"on_each_member's_sign": {"agree": 3, "disagree": 0}, "on_each_pair's_order": {"agree": 2, "disagree": 0, "too_close_to_tell": 1}}, "r²SCAN against r²SCAN+rVV10": {"on_each_member's_sign": {"agree": 3, "disagree": 0}, "on_each_pair's_order": {"agree": 2, "disagree": 0, "too_close_to_tell": 1}, "mean_difference": 0.00667, "mean_absolute_difference_as_percent_of_the_mean_size": 0.1, "mean_absolute_difference_in_changes_between_members_as_percent_of_their_mean_size": 5.0}, "PBEsol against r²SCAN+rVV10": {"on_each_member's_sign": {"agree": 3, "disagree": 0}, "on_each_pair's_order": {"agree": 2, "disagree": 0, "too_close_to_tell": 1}, "mean_difference": -0.567, "mean_absolute_difference_as_percent_of_the_mean_size": 11.7, "mean_absolute_difference_in_changes_between_members_as_percent_of_their_mean_size": 25.0}, "LDA against r²SCAN+rVV10": {"on_each_member's_sign": {"agree": 3, "disagree": 0}, "on_each_pair's_order": {"agree": 2, "disagree": 0, "too_close_to_tell": 1}, "mean_difference": -0.573, "mean_absolute_difference_as_percent_of_the_mean_size": 11.8, "mean_absolute_difference_in_changes_between_members_as_percent_of_their_mean_size": 30.0}, "HSE06 against r²SCAN+rVV10": {"on_each_member's_sign": {"agree": 3, "disagree": 0}, "on_each_pair's_order": {"agree": 2, "disagree": 0, "too_close_to_tell": 1}, "mean_difference": 1.16, "mean_absolute_difference_as_percent_of_the_mean_size": 24.0, "mean_absolute_difference_in_changes_between_members_as_percent_of_their_mean_size": 15.0}}}, {"quantity": "the barrier to uniform reversal by the tetragonal structure, in meV per formula unit", "methods_and_checks": ["DFT, from structures that the learned potential PET-MAD proposed. Each semilocal functional has its own relaxations, and any other method is a single point on those of r²SCAN+rVV10. A barrier is its top over the starting state, so it leaves out the larger climb from any lower structure on the way. Barriers have no measured values. The nearest checks against measurements follow, for r²SCAN+rVV10. The steepest slope of a uniform reversal's energy against its polarisation, on the route where it's least, against the coercive fields along c of (111) HfO2 films with Ce, Y or Zr: 7.7 times as large on 5 values (mark 50%). This missed our marks. Films switch by nuclei and moving walls."], "members": [{"member": "n = 0 (Hf32O64)", "r²SCAN+rVV10": 85.6, "r²SCAN": 84.6, "PBEsol": 79.8, "LDA": 78.9, "HSE06": 80.2, "RPA@r²SCAN": 83.9}, {"member": "n = 1 (Hf31ScO63H)", "r²SCAN+rVV10": 82.1, "r²SCAN": 81.7, "PBEsol": 76.6, "LDA": 75.2, "HSE06": 77.1}, {"member": "n = 2 (Hf30Sc2O62H2)", "r²SCAN+rVV10": 79.2, "r²SCAN": 79.3, "PBEsol": 73.9, "LDA": 71.8, "HSE06": 74.6}], "agreement": {"margin": 2.0, "all methods": {"on_each_member's_sign": {"agree": 3, "disagree": 0}, "on_each_pair's_order": {"agree": 3, "disagree": 0}}, "r²SCAN against r²SCAN+rVV10": {"on_each_member's_sign": {"agree": 3, "disagree": 0}, "on_each_pair's_order": {"agree": 3, "disagree": 0}, "mean_difference": -0.433, "mean_absolute_difference_as_percent_of_the_mean_size": 0.6, "mean_absolute_difference_in_changes_between_members_as_percent_of_their_mean_size": 17.2}, "PBEsol against r²SCAN+rVV10": {"on_each_member's_sign": {"agree": 3, "disagree": 0}, "on_each_pair's_order": {"agree": 3, "disagree": 0}, "mean_difference": -5.53, "mean_absolute_difference_as_percent_of_the_mean_size": 6.7, "mean_absolute_difference_in_changes_between_members_as_percent_of_their_mean_size": 7.8}, "LDA against r²SCAN+rVV10": {"on_each_member's_sign": {"agree": 3, "disagree": 0}, "on_each_pair's_order": {"agree": 3, "disagree": 0}, "mean_difference": -7.0, "mean_absolute_difference_as_percent_of_the_mean_size": 8.5, "mean_absolute_difference_in_changes_between_members_as_percent_of_their_mean_size": 10.9}, "HSE06 against r²SCAN+rVV10": {"on_each_member's_sign": {"agree": 3, "disagree": 0}, "on_each_pair's_order": {"agree": 3, "disagree": 0}, "mean_difference": -5.0, "mean_absolute_difference_as_percent_of_the_mean_size": 6.1, "mean_absolute_difference_in_changes_between_members_as_percent_of_their_mean_size": 12.5}}}, {"quantity": "the barrier to uniform reversal across the cation planes, in meV per formula unit", "methods_and_checks": ["DFT, from structures that the learned potential PET-MAD proposed. Each semilocal functional has its own relaxations, and any other method is a single point on those of r²SCAN+rVV10. A barrier is its top over the starting state, so it leaves out the larger climb from any lower structure on the way. Barriers have no measured values. The nearest checks against measurements follow, for r²SCAN+rVV10. The steepest slope of a uniform reversal's energy against its polarisation, on the route where it's least, against the coercive fields along c of (111) HfO2 films with Ce, Y or Zr: 7.7 times as large on 5 values (mark 50%). This missed our marks. Films switch by nuclei and moving walls."], "members": [{"member": "n = 0 (Hf32O64)", "r²SCAN+rVV10": 167.7, "r²SCAN": 182.0, "PBEsol": 170.5, "LDA": 166.2, "HSE06": 200.1, "RPA@r²SCAN": 180.2}, {"member": "n = 1 (Hf31ScO63H)", "r²SCAN+rVV10": 162.7, "r²SCAN": 176.0, "PBEsol": 165.0, "LDA": 161.4, "HSE06": 193.5}, {"member": "n = 2 (Hf30Sc2O62H2)", "note": "Its own record lists a doubt. In LDA the band across the cation planes settled on another way than in r²SCAN+rVV10, so its top (150.8 meV per formula unit) isn't counted as this route's barrier.", "r²SCAN+rVV10": 157.6, "r²SCAN": 169.9, "PBEsol": 159.2, "HSE06": 186.7}], "agreement": {"margin": 2.0, "all methods": {"on_each_member's_sign": {"agree": 3, "disagree": 0}, "on_each_pair's_order": {"agree": 3, "disagree": 0}}, "r²SCAN against r²SCAN+rVV10": {"on_each_member's_sign": {"agree": 3, "disagree": 0}, "on_each_pair's_order": {"agree": 3, "disagree": 0}, "mean_difference": 13.3, "mean_absolute_difference_as_percent_of_the_mean_size": 8.2, "mean_absolute_difference_in_changes_between_members_as_percent_of_their_mean_size": 19.8}, "PBEsol against r²SCAN+rVV10": {"on_each_member's_sign": {"agree": 3, "disagree": 0}, "on_each_pair's_order": {"agree": 3, "disagree": 0}, "mean_difference": 2.23, "mean_absolute_difference_as_percent_of_the_mean_size": 1.4, "mean_absolute_difference_in_changes_between_members_as_percent_of_their_mean_size": 11.9}, "HSE06 against r²SCAN+rVV10": {"on_each_member's_sign": {"agree": 3, "disagree": 0}, "on_each_pair's_order": {"agree": 3, "disagree": 0}, "mean_difference": 30.8, "mean_absolute_difference_as_percent_of_the_mean_size": 18.9, "mean_absolute_difference_in_changes_between_members_as_percent_of_their_mean_size": 32.7}, "LDA against r²SCAN+rVV10": {"on_each_member's_sign": {"agree": 2, "disagree": 0}, "on_each_pair's_order": {"agree": 1, "disagree": 0}, "mean_difference": -1.4, "mean_absolute_difference_as_percent_of_the_mean_size": 0.8, "mean_absolute_difference_in_changes_between_members_as_percent_of_their_mean_size": 4.0}}}, {"quantity": "the barrier on the lowest free path found, in meV per formula unit", "methods_and_checks": ["DFT, from structures that the learned potential PET-MAD proposed. Each semilocal functional has its own relaxations, and any other method is a single point on those of r²SCAN+rVV10. A barrier is its top over the starting state, so it leaves out the larger climb from any lower structure on the way. On a free path the rows of atoms needn't reverse in step, so its barrier depends on the cell's size. The main method is r²SCAN+rVV10. The other methods have only the saddle that is highest in the main one. Barriers have no measured values. The nearest checks against measurements follow, for r²SCAN+rVV10. The steepest slope of a uniform reversal's energy against its polarisation, on the route where it's least, against the coercive fields along c of (111) HfO2 films with Ce, Y or Zr: 7.7 times as large on 5 values (mark 50%). This missed our marks. Films switch by nuclei and moving walls."], "members": [{"member": "n = 0 (Hf32O64)", "r²SCAN+rVV10": 60.9, "r²SCAN": 65.4, "PBEsol": 60.0, "LDA": 59.7}, {"member": "n = 1 (Hf31ScO63H)", "r²SCAN+rVV10": 59.4, "r²SCAN": 63.8, "PBEsol": 58.4, "LDA": 58.0}, {"member": "n = 2 (Hf30Sc2O62H2)", "r²SCAN+rVV10": 49.5, "r²SCAN": 54.1, "PBEsol": 49.3, "LDA": 48.4, "HSE06": 59.6}]}, {"quantity": "the polarisation that reverses by the tetragonal structure, in μC/cm²", "methods_and_checks": ["DFT, from structures that the learned potential PET-MAD proposed. Each semilocal functional has its own relaxations, and any other method is a single point on those of r²SCAN+rVV10. The nearest checks against measurements follow, for r²SCAN+rVV10. The polarisation by the tetragonal route, against spontaneous ones inferred from Y-doped HfO2 films: 12% off on 3 values (mark 20%). This met our marks. That polarisation, against √3 times the remanent one of (111) HfO2 films with Ce, Y or Zr: 2.1 times as large on 5 values (mark 20%); the changes are 46% off; 2 of 2 go the right way. This missed our marks. A remanent value counts only the part of a film that is polar and switches."], "members": [{"member": "n = 0 (Hf32O64)", "r²SCAN+rVV10": 53.9, "r²SCAN": 52.2, "PBEsol": 54.4, "LDA": 56.9}, {"member": "n = 1 (Hf31ScO63H)", "r²SCAN+rVV10": 52.6, "r²SCAN": 51.0, "PBEsol": 53.2, "LDA": 55.5}, {"member": "n = 2 (Hf30Sc2O62H2)", "r²SCAN+rVV10": 51.4, "r²SCAN": 49.9, "PBEsol": 51.9, "LDA": 54.2}], "agreement": {"margin": 0.3, "all methods": {"on_each_member's_sign": {"agree": 3, "disagree": 0}, "on_each_pair's_order": {"agree": 3, "disagree": 0}}, "r²SCAN against r²SCAN+rVV10": {"on_each_member's_sign": {"agree": 3, "disagree": 0}, "on_each_pair's_order": {"agree": 3, "disagree": 0}, "mean_difference": -1.6, "mean_absolute_difference_as_percent_of_the_mean_size": 3.0, "mean_absolute_difference_in_changes_between_members_as_percent_of_their_mean_size": 8.0}, "PBEsol against r²SCAN+rVV10": {"on_each_member's_sign": {"agree": 3, "disagree": 0}, "on_each_pair's_order": {"agree": 3, "disagree": 0}, "mean_difference": 0.533, "mean_absolute_difference_as_percent_of_the_mean_size": 1.0, "mean_absolute_difference_in_changes_between_members_as_percent_of_their_mean_size": 4.0}, "LDA against r²SCAN+rVV10": {"on_each_member's_sign": {"agree": 3, "disagree": 0}, "on_each_pair's_order": {"agree": 3, "disagree": 0}, "mean_difference": 2.9, "mean_absolute_difference_as_percent_of_the_mean_size": 5.5, "mean_absolute_difference_in_changes_between_members_as_percent_of_their_mean_size": 8.0}}}, {"quantity": "the polarisation that reverses across the cation planes, in μC/cm²", "methods_and_checks": ["DFT, from structures that the learned potential PET-MAD proposed. Each semilocal functional has its own relaxations, and any other method is a single point on those of r²SCAN+rVV10. The nearest checks against measurements follow, for r²SCAN+rVV10. The polarisation by the tetragonal route, against spontaneous ones inferred from Y-doped HfO2 films: 12% off on 3 values (mark 20%). This met our marks. That polarisation, against √3 times the remanent one of (111) HfO2 films with Ce, Y or Zr: 2.1 times as large on 5 values (mark 20%); the changes are 46% off; 2 of 2 go the right way. This missed our marks. A remanent value counts only the part of a film that is polar and switches."], "members": [{"member": "n = 0 (Hf32O64)", "r²SCAN+rVV10": 68.2, "PBEsol": 67.7, "LDA": 67.4}, {"member": "n = 1 (Hf31ScO63H)", "r²SCAN+rVV10": 67.4, "r²SCAN": 68.6, "PBEsol": 67.1, "LDA": 66.8}, {"member": "n = 2 (Hf30Sc2O62H2)", "r²SCAN+rVV10": 66.8, "r²SCAN": 67.9, "PBEsol": 66.5, "LDA": 66.2}]}]}